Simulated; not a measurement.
{"formula": "InGaN2", "space_group": "Pmc2_1", "property": "barrier to an ion's migration", "of": {"ion": "In", "charge": 3, "mechanism": "vacancy", "path": "the easiest that leads in all three directions"}, "method": {"name": "r²SCAN in a supercell, on paths from nudged elastic bands in the learned potential PET-MAD", "program": "The DFT code, with UPET 0.3.1 and ASE 3.30 for the paths"}, "notes": ["The barrier is the least energy, above the lowest form of one isolated vacancy, at which the hops that were found join into one network in three directions. The energy to make the vacancy, its binding to other defects, and zero-point motion are left out.", "The supercell has 64 atoms and repeats every 10.4 Å, with the crystal's lattice held. The vacancy is made by removing In³⁺, against a uniform background charge, so no polaron goes with it. A real vacancy may take a lower charge than that.", "The potential's own values and the size corrections come from structures that the learned potential PET-MAD relaxed and DFT didn't. The potential was trained on r²SCAN, and has no notion of charge.", "Each energy has its own size correction, for the strain between the defect and its periodic copies, which the potential finds in a cell of 256 atoms. By a sum over point charges, the charge's interaction with its copies makes the barrier too high by about 2.9 eV divided by the static permittivity, which wasn't calculated.", "Fixed settings of the search for hops, unless a run says otherwise: BFGS relaxes the defect's forms to 0.015 eV/Å or for 150 steps, whichever comes first. A band starts with 5 to 9 images between its ends, and has springs of 1 eV/Å² and the improved tangent. FIRE moves it to 0.3 eV/Å or for 25 steps, and then, with its top image climbing and looser limits for the others, to 0.04 eV/Å or for 80 steps. A band that passes a resting place is split there. A top image that hasn't settled is then moved on its own, by BFGS. A hop is given up if its ends relax to other places, if over 0.12 eV/Å is left on its top image, or if an atom jumps over 2.2 Å between images. In a larger cell BFGS relaxes each form and saddle to 0.01 eV/Å or for 110 steps, with a saddle kept from moving along its band. Any band still running 120 minutes into the search is stopped, and so is any relaxation at 180 minutes.", "Fixed settings of DFT's correction of a hop: it takes up to 10 quasi-Newton steps, which start from the potential's force constants and move no atom over 0.2 Å. They end once the next is predicted to change the energy by under 0.02 eV, or 0.06 after the last that is allowed, and that change is added. A saddle whose first forces reach 0.15 eV/Å (rms) is also tested by a step off it, if any step is left."], "caution": "Some of these results are doubtful; see the notes after them.", "structure": {"cell": {"a": 3.344, "b": 5.855, "c": 5.452}, "sites": [["In", "2a", 0, 0.1736, 0], ["Ga", "2b", 0.5, 0.3394, 0.499], ["N", "2a", 0, 0.1838, 0.6014], ["N", "2b", 0.5, 0.3573, 0.1423]], "relaxed_in": "r²SCAN", "starting_structure": "an ordered model of a disordered alloy, made by putting other elements into a structure from the Materials Project or the Crystallography Open Database and relaxing it with the learned potential PET-OMat"}, "values": {"barrier_in_all_three_directions_by_its_own_sites_alone_eV": 4.18, "hops_calculated_in_DFT": [{"between": "two In sites", "length_Å": 4.69, "direction": "in the bc plane", "saddle_above_the_lowest_form_eV": 4.18}], "neighbours_of_the_moving_ion": {"at_the_limiting_saddle": "4 N at 2.03 to 2.35 Å and 4 Ga at 2.60 to 2.74 Å", "nearest_other_atom_there": "N at 3.02 Å", "nearest_N_there_had_they_not_moved": "1.82 to 2.43 Å", "nearest_N_when_it_is_on_its_lattice_site": "4 at 2.13 to 2.17 Å"}, "size_correction_in_the_barrier_eV": -0.27, "by_the_learned_potential_alone": {"barrier_in_all_three_directions_by_its_own_sites_alone_eV": 4.55, "energies_along_the_limiting_hop_without_size_correction_eV": [0.0, 0.03, 0.67, 2.1, 3.16, 4.26, 4.82, 4.18, 2.48, 0.44, 0.01], "limiting_hop_bows_by_Å": 0.3}}, "ground_state": {"method": "r²SCAN", "program": "dft", "energy_above_hull_meV_per_atom": 33, "magnetic_order": "none"}, "notes_on_the_results": {"notes": ["Only hops between In's own sites were tried, and the limiting one is 4.69 Å long, while Ga has like sites 3.31 Å from them. A path by way of those is probably lower, so this needn't be In's real barrier. In three zinc-blende alloys, an ion's barrier by such long hops was 1.7 to 2.3 times that by short ones, at a composition where it had most of the sites.", "The path also needs 2 other kinds of hop, with lower saddles, which this calculation left to the potential.", "On the potential's vacancy and saddle, r²SCAN found forces of 0.33 eV/Å (rms). Relaxing them in r²SCAN moved atoms by up to 0.11 Å. That took 1 step for the vacancy and 2 steps for the saddle.", "No barrier is given for the easiest path, since with the charge of In as a simple ion, the saddle's supercell has no gap left, so either that isn't its charge or the supercell is too small.", "The potential's own barrier is rough, as any over 3 eV is, since a potential learns few cells that are so squeezed.", "In the supercell the potential has 1.73 eV for the saddle that limits its own easiest path, and on the same structures, with no atom moved, a second potential, PET-OMat, has 1.75 eV.", "The search follows a limited number of forms and hops, and can miss a lower path. Of 7 candidate hops, 3 were followed to a saddle.", "The remaining notes are on the crystal's structure and ground state.", "At its size, the gap in r²SCAN is typically 20 to 40% too narrow, by our tests, and can be under half the real one."]}, "run_times": {"this_property": ["The learned potential PET-MAD, relaxations and nudged elastic bands for a vacancy's hops (63 atoms, at least 3 paths, minima and saddles relaxed again with 255 atoms): 5.6 min on 16 vCPUs (Intel Xeon).", "The learned potential PET-MAD, finite-difference Hessian to precondition DFT's steps, 2 runs (63 atoms): 57 to 66 s each on 4 vCPUs (AMD EPYC).", "r²SCAN single point, 6 runs (63 atoms, 4 k-points, charged cell): 21 to 34 s each on 4 vCPUs, summing to 2.8 min.", "Together these used 1.8 vCPU-hours."]}}